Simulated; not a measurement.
{"formula": "Ni2IrZn8", "space_group": "C2/m", "property": "plasma frequency and Fermi velocity", "method": {"name": "r²SCAN", "program": "The DFT code and BoltzTraP2 26.3.1", "known_error": "In our tests on 28 metals, its plasma frequencies missed the measured ones by 13% in the median and were mostly too high, most of all in the magnets Fe and FeSn, at 1.7 and 2.6 times the measured."}, "notes": ["BoltzTraP2 interpolated the bands from 3007 irreducible k-points. The sums over the Fermi surface are at 300 K, without spin–orbit coupling. The plasma frequency is Drude's, unscreened. All electrons are taken to have one mean free path λ, which isn't calculated. Correlations that make electrons heavier are left out."], "structure": {"cell": {"a": 13.242, "b": 3.785, "c": 6.1, "beta": 111.1}, "sites": [["Ni", "4i", 0.273, 0, 0.351], ["Ir", "2a", 0, 0, 0], ["Zn", "4i", 0.1058, 0, 0.4586], ["Zn", "4i", 0.1813, 0, 0.9077], ["Zn", "4i", 0.3558, 0, 0.8006], ["Zn", "4i", 0.4555, 0, 0.2691]], "relaxed_in": "r²SCAN", "starting_structure": "a calculated one from the Alexandria database"}, "values": {"plasma_frequency_eV": 5.02, "rms_fermi_velocity_1e5_m_per_s": 6.84, "resistivity_times_mean_free_path_1e-16_ohm_m2": 13.9, "lowest_plasma_frequency_eV": 4.54, "highest_plasma_frequency_eV": 5.33, "resistivity_times_mean_free_path_along_best_axis_1e-16_ohm_m2": 12.4, "resistivity_times_mean_free_path_along_worst_axis_1e-16_ohm_m2": 16.7}, "ground_state": {"method": "r²SCAN", "program": "dft", "energy_above_hull_meV_per_atom": 32, "magnetic_order": "none"}, "notes_on_the_results": {"notes": ["The plasma frequency is 5.33 eV normal to the bc plane, 5.16 along b and 4.54 along c, with a root mean square of 5.02. On their own k-mesh, these sums have 0.27 states per eV and atom at the Fermi level.", "The resistivity times λ is 12.4 × 10⁻¹⁶ Ω m² at 6° from the normal to the bc plane, 13.3 along b and 16.7 at 6° from c, with a harmonic mean of 13.9."]}, "run_times": {"this_property": ["r²SCAN single point with band energies, 8 runs (11 atoms, 360 k-points): from 11 s (bands at 152 k-points) to 36 s (bands at 1,504 k-points) on 16 vCPUs (AMD EPYC), summing to 3.3 min.", "BoltzTraP2, band interpolation and Boltzmann transport, 4 runs (11 atoms, 6 bands): from 9 s (152 irreducible k-points) to 47 s (3,007 irreducible k-points) on 4 vCPUs (AMD EPYC), summing to 77 s.", "Together these used 58 vCPU-minutes."]}}